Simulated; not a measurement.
{"formula": "Zr6FeCo", "space_group": "Amm2", "property": "magnetic ground state among collinear orders", "method": {"name": "r²SCAN", "program": "dft", "known_error": "On metals of V to Ni other than oxides and halides in our tests, it told rightly whether a magnet has a net moment or is an antiferromagnet in 82 of 96, made strong magnets' net moments 14% too large on average, and gave moments to 13 of 22 that have no magnetic order. Its competing phases and elements may have used any of our builds. Put on one zero, their energies agreed within 0.13 meV per atom in nine of ten, but about one magnetic run in fifty ended in another state."}, "notes": ["The moments are spins alone, and a site's is that within a sphere whose radius is about 0.4 of its atom's shortest bond.", "A label such as Zr1 counts that element's sites, in the structure's order.", "r²SCAN puts the magnetic metals Cr, Fe and Co too low in energy beside many of their compounds, so one that has been made can seem unstable, most of all where that element is among its competing phases.", "Plain r²SCAN's moments in the antiferromagnetic metals that we tested were about right where the measured ones are large, but 1 to 2 μB too high where those are about 2 μB or less. Plain r²SCAN also gives moments, small or large, to many metals that have no magnetic order."], "caution": "Some of these results are doubtful; see the notes after them.", "structure": {"cell": {"a": 9.039, "b": 3.253, "c": 10.896}, "sites": [["Zr", "2a", 0, 0, 0], ["Zr", "2b", 0.5, 0, 0.156], ["Zr", "4c", 0.1939, 0, 0.7118], ["Zr", "4c", 0.3065, 0, 0.4412], ["Fe", "2a", 0, 0, 0.3081], ["Co", "2b", 0.5, 0, 0.8473]], "relaxed_in": "r²SCAN", "starting_structure": "a calculated one from the Open Quantum Materials Database"}, "values": {"magnetic_order": "antiferromagnetic", "kind_of_order_is_decided_in_this_method": true, "net_moment_μB_per_formula_unit": 0.0, "site_moments_μB": {"Zr1": [0.06, -0.06], "Zr3": [0.15, -0.15], "Fe": [1.71, -1.71], "Co": [0.83, -0.83]}, "list_of_orders": [{"order": "the ground state's order (spins opposed in none of the Fe–Fe pairs at 3.27 Å, all at 5.72 Å and all of the Co–Co pairs at 5.72 Å)", "energy_meV_per_magnetic_atom": -18.0}, {"order": "spins opposed in none of the Fe–Fe pairs at 3.27 Å and all at 5.72 Å (no moment on Co)", "energy_meV_per_magnetic_atom": -9.2}, {"order": "parallel spins (0.5 μB on Co)", "energy_meV_per_magnetic_atom": 0}, {"order": "spins opposed in all of the Fe–Fe pairs at 3.27 Å and half at 5.72 Å (0.1 μB on Co)", "energy_meV_per_magnetic_atom": 32}]}, "ground_state": {"method": "r²SCAN", "program": "dft", "energy_above_hull_meV_per_atom": 52}, "notes_on_the_results": {"notes": ["By their coarse meshes of k-points, the list's energies can be several meV off.", "Spins are parallel out to 4.82 Å, and opposed in all of the Co–Co pairs at 5.69 Å and in all of the Fe–Fe pairs at 5.69 Å. The spins form alternating (001) layers, 5.4 Å apart.", "This is the lowest state found from 18 collinear starts. The list's distances and energies, per Fe or Co atom, are from rougher runs with fewer k-points, on the structure relaxed from parallel spins. With the two compared states relaxed and with the full k-points, this state lies 21 meV per Fe or Co atom below parallel spins. The list leaves out further states, from +8.5 up."]}}